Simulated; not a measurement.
{"material": "amorphous Ta₇₃La₂₇ oxide", "nominal_atomic_percent": {"La": 8.36, "O": 69.04, "Ta": 22.6}, "how_its_cells_were_made": "The learned potential PET-MAD-S 1.6 cooled 6 melts of about 98 atoms (starting temperature 4300 to 4500 K) at 94 to 99 K/ps, with its pressure corrected to DFT's, to 45% of their starting temperature, and then to 300 K in a few ps. VASP, in r²SCAN+rVV10 without spin, then relaxed each glass's atoms and volume at 0 K. Springs kept the hot anions from pairing. So fast a quench leaves more disorder than a real glass has, and the composition may really crystallise or unmix.", "cell": "Number 5 of 6. One cell's values scatter about the glass's.", "atoms_in_the_cell": {"La": 8, "O": 67, "Ta": 22}, "structure": {"method": "A learned potential's quench, last relaxed in r²SCAN+rVV10 by our DFT code.", "cubic_cell_side_angstrom": 11.03, "positions_angstrom": {"La": [[4.63, 8.03, 8.76], [0.44, 8.14, 9.28], [3.58, 1.07, 2.75], [7.89, 5.61, 8.24], [2.38, 8.91, 4.99], [8.71, 1.44, 10.07], [5.75, 4.16, 0.93], [0.04, 10.44, 2.38]], "O": [[3.5, 4.09, 8.01], [4.62, 1.0, 7.07], [8.62, 6.88, 6.31], [0.46, 7.95, 6.85], [1.98, 4.74, 2.31], [6.95, 6.4, 1.94], [0.78, 9.27, 0.5], [9.03, 4.97, 3.05], [10.59, 4.08, 1.27], [10.81, 6.6, 2.16], [3.91, 10.68, 4.61], [6.37, 1.62, 9.14], [6.07, 4.22, 9.38], [5.79, 1.43, 4.6], [10.38, 5.88, 4.86], [10.14, 6.11, 9.04], [3.34, 3.67, 10.87], [4.54, 10.38, 8.98], [5.79, 6.43, 7.29], [4.11, 6.13, 10.11], [2.5, 9.7, 7.33], [0.26, 8.59, 4.15], [4.17, 5.11, 5.33], [3.85, 10.7, 0.47], [6.26, 9.12, 3.15], [1.84, 5.92, 8.16], [1.16, 5.9, 10.67], [8.42, 2.27, 3.81], [2.35, 9.87, 2.53], [7.07, 7.67, 9.34], [2.71, 2.93, 4.4], [3.19, 7.1, 6.46], [5.89, 3.37, 6.67], [6.6, 6.81, 4.64], [9.32, 9.45, 5.71], [1.63, 0.6, 9.43], [9.29, 3.61, 9.52], [4.45, 3.24, 2.62], [1.32, 0.75, 3.96], [8.79, 10.5, 3.17], [7.92, 3.11, 1.07], [6.75, 4.36, 4.09], [9.35, 9.17, 9.89], [9.88, 1.32, 1.26], [3.84, 1.74, 9.41], [8.67, 8.44, 1.27], [7.05, 10.65, 10.64], [1.79, 1.55, 1.14], [7.21, 10.43, 5.56], [5.93, 8.4, 0.62], [8.78, 7.58, 3.77], [0.94, 3.44, 9.85], [5.36, 1.74, 0.73], [8.29, 4.29, 6.05], [2.66, 8.51, 9.94], [10.98, 3.25, 3.73], [1.83, 5.61, 4.57], [4.23, 7.76, 3.99], [9.42, 0.2, 8.2], [2.03, 1.33, 6.69], [7.83, 1.68, 6.53], [1.13, 3.86, 6.36], [10.45, 1.24, 5.75], [8.91, 5.8, 0.15], [3.59, 7.74, 1.43], [5.13, 8.97, 6.29], [4.62, 5.71, 2.45]], "Ta": [[2.91, 0.29, 8.02], [1.11, 2.15, 5.19], [0.33, 5.11, 3.24], [2.14, 2.15, 10.51], [2.67, 9.2, 0.72], [5.31, 10.91, 5.74], [8.18, 5.63, 4.76], [8.88, 6.65, 1.81], [7.71, 8.83, 10.65], [9.34, 2.84, 2.21], [2.47, 5.14, 6.52], [10.46, 4.81, 10.38], [5.02, 7.01, 5.68], [2.65, 5.14, 9.77], [7.07, 2.79, 5.08], [9.05, 0.28, 6.45], [3.46, 4.58, 3.49], [5.19, 3.01, 8.3], [10.29, 7.74, 5.52], [7.87, 9.29, 4.08], [5.33, 7.57, 2.26], [5.32, 0.49, 10.4]]}}, "density": {"method": "The volume that VASP's r²SCAN+rVV10 gave after the learned potential's quench.", "known_error": "It was 4% from the measured density (root mean square) in 45 oxide glasses and dense films.", "g_per_cm3": 7.63}, "thermal_conductivity": {"method": "Calculated by the harmonic theory of Allen and Feldman, in r²SCAN+rVV10 without spin, by our plane-wave PAW DFT code. That relaxed the cell's atoms again at its volume, to 0.003 eV/Å, and found its force constants by perturbation theory, at 500 eV and Γ. They were interpolated to 4×4×4 wavevectors, with the long-ranged forces of the Born charges. A mode's diffusivity sums its couplings to the others by the heat flux, and we gave that sum's delta function a Gaussian's standard deviation of 1.1 meV, which is four spacings of the lower half of the modes. The modes have Bose–Einstein statistics, and the structure is frozen at every temperature. Anharmonicity, the long free paths of sound waves, any electrons' heat and a film's interfaces are left out.", "known_error": "It usually reads low, and it failed its check on films. For about 55 bulk oxide glasses at room temperature, it gave a median 0.8 of the measured value, and 0.65 to 1.1 for eight in ten. About a quarter of those were measured as diffusivities, which we multiplied by our own heat capacities. For 19 oxide and nitride films the median was 0.8 too, but that range was 0.5 to 1.6, and it predicted the changes between one laboratory's films no better than assuming none. In–Zn and In–Ga–Zn oxides read 0.45 to 0.75, and no oxide of Hf or Zr could be checked. Other temperatures are nearly unchecked, and the cold values can be much lower still, as Si₃N₄'s was at 100 K.", "cautions": ["Some of these results are doubtful; see the notes after them."], "at_300_k_w_per_m_k": 0.691, "along_x_y_and_z_at_300_k_w_per_m_k": [0.724, 0.694, 0.654], "by_temperature_w_per_m_k": {"100 K": 0.368, "150 K": 0.486, "200 K": 0.575, "250 K": 0.641, "300 K": 0.691, "400 K": 0.755, "500 K": 0.793, "600 K": 0.816}, "notes_on_the_results": {"cautions": ["In this cell, some interpolated modes away from Γ are imaginary, and are left out."]}}, "dielectric_response": {"method": "Perturbation theory in r²SCAN+rVV10 by our DFT code, on a shifted 2×2×2 mesh, with the ions' part from the harmonic modes at Γ. One soft mode can dominate that part in a cell.", "known_error": "These weren't themselves checked against measurements. In 356 oxide cells both constants were a median 2% above those of a method in VASP, whose static constant erred by about 25% against measured oxides. That one was 1.6 to 1.8 times too high for five of nine films with much La or Zr, and only 0.4 to 0.6 of the four highest measured constants, those of Nb₂O₅, SrTa₂O₆, LaLuO₃ and a bismuth borate.", "electronic_dielectric_constant": 4.31, "static_dielectric_constant": 22.3, "mean_born_charges_e": {"La": 4.53, "O": -2.45, "Ta": 5.81}}, "run_times": ["r²SCAN+rVV10 relaxation, perturbation theory with a field and Allen–Feldman sums in our DFT code (97 atoms): 628 s on 16 vCPUs (AMD EPYC)."]}